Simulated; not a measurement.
{"formula": "Sb3AsSe6", "space_group": "P2_1/m", "property": "orbital make-up of the electronic states", "method": {"name": "r²SCAN+rVV10, with Löwdin's projections of the states", "program": "our DFT code", "known_error": "In our tests on 61 crystals, our DFT code and VASP agreed within 0.05 eV on a centre and 1 point on a share nine times in ten, but another choice of orbitals often changes a share by 10 to 60% of itself, and typically moves a centre by 0.1 eV, or by 0.3 for an early metal's d and 0.7 for a metal's p."}, "notes": ["Our DFT code projects the states on free atoms' orbitals, made orthogonal by Löwdin's method, and our own script averages over energy, so counts and shares are approximate.", "A shell's centre is the mean energy of the middle 80% of its filled states, over all its element's atoms, and its marks are the means around their 10% and 90% points. Its count includes its share of the bonds, so a formally empty shell has one too.", "Energies are from the valence-band top, and states are counted down to −17 eV. A shell may have gaps between its marks, so its centre is a mean and needn't be a level. Weight in a distant band can pull a mark far out, and the centre too.", "The shares of the highest filled and the lowest empty state are means over any states that are degenerate with them. Those within 0.3 eV can differ, since a flatter band nearby can outweigh that state.", "The rest of the states lies in shells that aren't named, such as most elements' outer s, or in no orbital, as between the atoms.", "These states are calculated without spin–orbit coupling, which would split Sb 5p and Se 4p, and could mix or swap the make-up of the band edges.", "The remaining notes are on the crystal's structure and ground state.", "The ground state's band edges weren't searched for again with spin–orbit coupling, so its gap with that may be too wide. The ground state's two gaps alone don't show whether spin–orbit coupling has inverted the bands."], "caution": "The crystal's structure or ground state is in some doubt; see the notes after the results.", "values": {"filled_shells": {"Sb 5s": {"electrons_per_atom": 1.9, "centre_eV": -8.71, "lower_mark_eV": -13.1, "upper_mark_eV": -1.5}, "Sb 5p": {"electrons_per_atom": 2.5, "centre_eV": null, "lower_mark_eV": null, "upper_mark_eV": -2.2}, "As 4s": {"electrons_per_atom": 1.9, "centre_eV": -11.02, "lower_mark_eV": -15.1, "upper_mark_eV": -3.9}, "As 4p": {"electrons_per_atom": 2.8, "centre_eV": null, "lower_mark_eV": null, "upper_mark_eV": -2.1}, "Se 4p": {"electrons_per_atom": 4.4, "centre_eV": -3.06, "lower_mark_eV": -6.5, "upper_mark_eV": -1.0}}, "shares_within_0.3_eV_of_the_valence_band_top_percent": {"Se 4p": 72, "Sb 5s": 18, "Sb 5p": 4, "As 4p": 2, "the rest": 3}, "shares_within_0.3_eV_of_the_conduction_band_bottom_percent": {"As 4p": 38, "Se 4p": 30, "Sb 5p": 15, "Sb 5s": 2, "As 4s": 1, "the rest": 13}, "shares_of_the_highest_filled_state_percent": {"Se 4p": 76, "Sb 5s": 19, "Sb 5p": 2, "the rest": 2}, "shares_of_the_lowest_empty_state_percent": {"As 4p": 38, "Se 4p": 24, "Sb 5p": 19, "Sb 5s": 2, "As 4s": 1, "the rest": 15}}, "structure": {"cell": {"a": 11.885, "b": 3.915, "c": 12.497, "beta": 106.19}, "sites": [["Sb", "2e", 0.0604, 0.25, 0.3418], ["Sb", "2e", 0.4304, 0.25, 0.8607], ["Sb", "2e", 0.645, 0.25, 0.5652], ["As", "2e", 0.8254, 0.25, 0.0534], ["Se", "2e", 0.0347, 0.25, 0.8815], ["Se", "2e", 0.2438, 0.25, 0.2669], ["Se", "2e", 0.3849, 0.25, 0.0552], ["Se", "2e", 0.4249, 0.25, 0.604], ["Se", "2e", 0.7478, 0.25, 0.2128], ["Se", "2e", 0.8666, 0.25, 0.5075]], "relaxed_in": "r²SCAN+rVV10", "starting_structure": "a calculated one from the Alexandria database"}, "ground_state": {"method": "r²SCAN+rVV10", "program": "our DFT code", "energy_above_hull_meV_per_atom": 44, "magnetic_order": "none"}, "notes_on_the_results": {"notes": ["Part of Sb 5p lies far down, among the s bands, which pull its lower mark down to −11.6 eV, and can pull its centre too, which comes out at −4.53 eV, so neither is given as a value.", "Part of As 4p lies far down, among the s bands, which pull its lower mark down to −10.9 eV, and can pull its centre too, which comes out at −4.53 eV, so neither is given as a value.", "The remaining notes are on the crystal's structure and ground state.", "In r²SCAN+rVV10, a gap as narrow as this crystal's is often half the real one, or less."]}, "run_times": {"this_property": ["Our DFT code, r²SCAN+rVV10 single point with density of states (20 atoms, 72 k-points, 350-point k-mesh for the density of states): 70 s on 16 vCPUs (AMD EPYC)."]}}